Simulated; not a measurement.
{"formula": "PbZrO3", "space_group": "Pbam", "property": "a dopant's or impurity's charge states, levels and formation energy", "of": {"defect": "Si on Pb's site", "site": ["Pb", "4g", 0.2027, 0.1301, 0]}, "series": ["Guests on Pb's site in PbZrO3 (Pbam)", "Si on Pb's site in different crystals"], "results": {"r²SCAN": {"method": {"name": "r²SCAN supercell at one k-point, searched from several starting structures in PBEsol, corrected for its size, and set against HSE06's band edges, with the energies of the states that are stable or nearly so from a larger supercell of 160 atoms", "program": "VASP 6.6.1 for the supercells and the alignment of the band edges, and our DFT code for the host's permittivities, gap in HSE06 and competing phases, with our own scripts for the search, the relaxations and the size correction", "known_error": "As it's run here, against 16 measured levels of s and p elements on a site (12 in Si or Ge), this method was 0.09 eV off on average, or 7% of the gap (34% at worst), where guessing mid-gap is 31% off. That passed our mark. It gave no value for 2 more. The tests of the method as it's run here weren't blind: the calculation, and our rules for which values count, were refined after results on those cases had been seen, though nothing was fitted to them. Formation energies were checked only for 8 interstitial 3d metals in Si, and were 0.43 eV (16%) from measured ones on average, and mostly too low.", "formation_energies": "They are VASP's, all lowered by 0.04 eV, which is our DFT code's difference from it on single points at a charge of +2, each with its own elements. That is because VASP's PAW files here are lighter."}, "values": {"host_band_gap_in_HSE06_eV": 3.85, "stable_charges": [2, 0, -2], "transition_levels": [{"charges": "+2/0", "above_valence_band_eV": 2.97, "below_conduction_band_eV": 0.88}, {"charges": "0/-2", "above_valence_band_eV": 3.74, "below_conduction_band_eV": 0.11}], "formation_energy_with_fermi_level_at_valence_band_top_eV": {"+2": -1.63, "+1": 1.73, "0": 4.31, "-1": 8.32, "-2": 11.8}, "formation_energy_with_fermi_level_in_mid_gap_eV": 2.23, "growth_for_these_energies": {"favours_the_defect": "most", "chemical_potentials_from_elements_at_0_K_eV": {"Si": -4.39, "Pb": 0.0}, "in_equilibrium_with": ["the phases into which the crystal would decompose, in its place", "elemental Pb", "solid PbO from the Materials Project", "solid Pb₂SiO₄ from the Materials Project"]}, "capture_of_a_carrier": {"charge_before": 0, "captures": "hole", "zero_phonon_line_eV": 2.58, "relaxation_energy_eV": 1.23, "mean_phonon_energy_meV": 65, "huang_rhys_factor": 19.0, "classical_barrier_to_nonradiative_capture_eV": 0.37, "emission_peak_if_radiative_eV": 1.36, "emission_width_at_300_K_eV": 0.72}}, "bader_charges": {"method": "Bader's partition of r²SCAN's density in our DFT code, on VASP's structures and spins, in units of e. They are usually much smaller than formal charges.", "by_the_cell's_charge": {"+2": {"guest": 3.28, "atom_that_it_replaces": 1.37, "nearest_neighbours": [{"element": "O", "count": 4, "mean_charge": -1.57, "in_the_perfect_crystal": -1.35}]}, "0": {"guest": 1.78, "atom_that_it_replaces": 1.37, "nearest_neighbours": [{"element": "O", "count": 3, "mean_charge": -1.54, "in_the_perfect_crystal": -1.35}]}, "−2": {"guest": 1.76, "atom_that_it_replaces": 1.37, "nearest_neighbours": [{"element": "O", "count": 3, "mean_charge": -1.55, "in_the_perfect_crystal": -1.35}]}}}, "second_code": {"method": "Our DFT code repeated the stable states in r²SCAN as single points on VASP's structures and spins, with its own PAW files and its own energies of the elements. It then searched each for a lower electronic state, with the spin free and the atoms held. The structures, the band edges, any change in a larger supercell and any hydrogen-like estimate are taken from the first calculation, so those aren't checked.", "levels_above_valence_band": {"(+2/0)": {"VASP_eV": 2.97, "dft_eV": 2.98, "difference_as_percent_of_the_gap": 0.3}, "(0/−2)": {"VASP_eV": 3.74, "dft_eV": 3.75, "difference_as_percent_of_the_gap": 0.2}}, "formation_energy_from_the_elements_in_mid_gap": {"VASP_eV": -2.12, "dft_eV": -2.16, "difference_as_percent": -2.1}, "search_by_charge": {"+2": "It found no state more than 0.05 eV lower.", "0": "It found no state more than 0.05 eV lower.", "−2": "It found no state more than 0.05 eV lower."}}}, "HSE06": {"method": {"name": "HSE06 supercell at one k-point, with the atoms relaxed from where r²SCAN left them after a search in PBEsol, and corrected for its size, with r²SCAN's changes of energy in a larger supercell of 160 atoms", "program": "Our DFT code, after the semilocal runs in VASP 6.6.1, with our own scripts for the search, the relaxations and the size correction", "known_error": "As it's run here, against 18 measured levels of s and p elements on a site (13 in Si or Ge), this method was 0.08 eV off on average, or 9% of the gap (36% at worst), and mostly too high, where guessing mid-gap is 32% off. That passed our mark. The tests of the method as it's run here weren't blind: the calculation, and our rules for which values count, were refined after results on those cases had been seen, though nothing was fitted to them."}, "values": {"host_band_gap_eV": 3.93, "stable_charges": [2, 0, -2], "transition_levels": [{"charges": "+2/0", "above_valence_band_eV": 2.91, "below_conduction_band_eV": 1.01}, {"charges": "0/-2", "above_valence_band_eV": 3.79, "below_conduction_band_eV": 0.13}]}}, "DD-RSH-CAM": {"method": {"name": "DD-RSH-CAM supercell at one k-point, with the atoms relaxed from where r²SCAN left them after a search in PBEsol, and corrected for its size, with r²SCAN's changes of energy in a larger supercell of 160 atoms", "program": "Our DFT code, after the semilocal runs in VASP 6.6.1, with our own scripts for the search, the relaxations and the size correction", "known_error": "As it's run here, against 16 measured levels of s and p elements on a site (13 in Si or Ge), this method was 0.10 eV off on average, or 10% of the gap (42% at worst), and mostly too high, where guessing mid-gap is 31% off. That passed our mark. It gave no value for 2 more. The tests of the method as it's run here weren't blind: the calculation, and our rules for which values count, were refined after results on those cases had been seen, though nothing was fitted to them."}, "values": {"stable_charges": null, "transition_levels": null}}}, "agreement": "The functionals r²SCAN and HSE06 agree that this defect can turn positive (a donor level) or negative (an acceptor level), and that it is stable at a charge of +2, 0 and −2. A level counts here however deep it is, and needn't dope the crystal. The defect has no settled list of charges in DD-RSH-CAM. Of the levels that can be compared, (+2/0) differs most: r²SCAN and HSE06 put it 77% and 74% of the way up their gaps, and differ by 3% of the gap. Levels that aren't settled in DD-RSH-CAM are left out of this comparison, and may differ more. These results aren't independent: the hybrids start from r²SCAN's structures and spins, or from each other's, and try no other charge, and r²SCAN takes HSE06's band edges.", "formation_energy_from_the_elements_in_mid_gap": {"about": "The guest comes from its element at 0 K, and any atom that it replaces returns to its own, so no compound limits their chemical potentials. The Fermi level is in the middle of HSE06's gap, and each method has its own lowest charge there. The elements have r²SCAN's structures and magnetic orders in each method, but for weak moments and moves worth under 0.05 eV, and any change that r²SCAN found in a larger supercell is added in each. Unless it's noted otherwise, the r²SCAN and rev-vdW-DF2 values are VASP's, shifted by our DFT code's difference from it on single points in r²SCAN. The HSE06 value comes from the same code and supercells as its levels, with no dispersion forces. The rev-vdW-DF2 value comes from single points in VASP on r²SCAN's structures and spins, at each charge within 0.5 eV of the lowest in r²SCAN. HSE06's and rev-vdW-DF2's formation energies haven't been checked against measurements.", "r²SCAN": {"program": "VASP, shifted towards our DFT code", "charge": 2, "energy_eV": -2.16}, "HSE06": {"program": "our DFT code", "charge": 2, "energy_eV": -2.29, "by_charge_with_fermi_level_at_valence_band_top_eV": {"+2": -6.22, "0": -0.39, "−2": 7.2}}, "rev-vdW-DF2": {"program": "VASP, shifted towards our DFT code", "charge": 2, "energy_eV": -1.87}, "agreement": {"on_the_sign": "they agree", "spread_eV": 0.42, "spread_as_percent_of_the_mean_size": 20}}, "explaining_quantities": {"about": "These are for the first supercell, and the charges that came out stable, except those whose energy is only an estimate. Each functional relaxes from the last one's structure, and stops once it's predicted to gain under 8 meV more (16 in r²SCAN, after its first step), so distances may be a few hundredths of an Å off its own minimum, or still the last one's. One k-point can split bonds that should be equal, by as much as 6% for a soft centre in a narrow gap, and so a splitting of that size doesn't show a real distortion. A guest's move off its site may be false too. Orbitals are Kohn–Sham ones at the supercell's one k-point, which misses the band edges, and count from that functional's own valence-band top with no correction for the cell's charge, so they aren't transition levels. The nearest atoms needn't all be bonded.", "host_band_edges_on_r²SCAN's_structure_with_the_mean_potentials_aligned": {"r²SCAN": {"valence_band_top_eV": 0.0, "conduction_band_bottom_eV": 3.27}, "HSE06": {"valence_band_top_eV": -0.44, "conduction_band_bottom_eV": 3.41}}, "host_static_permittivity_in_r²SCAN_principal_values": [45.6, 101.4, 156.6], "r²SCAN": {"moments_and_shares": "within VASP's atomic spheres", "nearest_atoms_of_the_replaced_atom_Å": {"O": [2.42, 2.45, 2.45, 2.68]}, "by_charge": {"+2": {"nearest_atoms_Å": {"O": [1.65, 1.67, 1.67, 1.69]}, "guest_off_its_site_Å": 0.76, "largest_move_of_a_host_atom_Å": 1.16, "the_cell's_moment_μB": 0, "highest_filled_orbital": {"eV": -0.15, "percent_on_the_guest": 0}, "lowest_empty_orbital": {"eV": 3.7, "percent_on_the_guest": 1}}, "0": {"nearest_atoms_Å": {"O": [1.76, 1.76, 1.8], "Zr": [3.05]}, "guest_off_its_site_Å": 0.63, "largest_move_of_a_host_atom_Å": 0.42, "the_cell's_moment_μB": 0, "highest_filled_orbital": {"eV": 1.58, "percent_on_the_guest": 48}, "lowest_empty_orbital": {"eV": 3.84, "percent_on_the_guest": 0}}, "-2": {"nearest_atoms_Å": {"O": [1.75, 1.75, 1.8], "Zr": [3.03]}, "guest_off_its_site_Å": 0.66, "largest_move_of_a_host_atom_Å": 1.29, "the_cell's_moment_μB": 0, "highest_filled_orbital": {"eV": 2.58, "percent_on_the_guest": 4}, "lowest_empty_orbital": {"eV": 3.76, "percent_on_the_guest": 0}}}}, "HSE06": {"moments_and_shares": "Hirshfeld's and Voronoi's, in our DFT code", "nearest_atoms_of_the_replaced_atom_Å": {"O": [2.38, 2.43, 2.43, 2.74]}, "by_charge": {"+2": {"nearest_atoms_Å": {"O": [1.65, 1.67, 1.67, 1.69]}, "guest_off_its_site_Å": 0.73, "largest_move_of_a_host_atom_Å": 1.22, "the_cell's_moment_μB": 0, "highest_filled_orbital": {"eV": -0.19, "percent_on_the_guest": 0}, "lowest_empty_orbital": {"eV": 4.38, "percent_on_the_guest": 2}}, "0": {"nearest_atoms_Å": {"O": [1.77, 1.77, 1.8], "Zr": [3.04]}, "guest_off_its_site_Å": 0.62, "largest_move_of_a_host_atom_Å": 0.41, "the_cell's_moment_μB": 0, "highest_filled_orbital": {"eV": 1.63, "percent_on_the_guest": 57}, "lowest_empty_orbital": {"eV": 4.5, "percent_on_the_guest": 0}}, "-2": {"nearest_atoms_Å": {"O": [1.76, 1.76, 1.79], "Zr": [3.02]}, "guest_off_its_site_Å": 0.66, "largest_move_of_a_host_atom_Å": 1.25, "the_cell's_moment_μB": 0, "highest_filled_orbital": {"eV": 2.78, "percent_on_the_guest": 6}, "lowest_empty_orbital": {"eV": 4.46, "percent_on_the_guest": 0}}}}, "DD-RSH-CAM": {"moments_and_shares": "Hirshfeld's and Voronoi's, in our DFT code", "nearest_atoms_of_the_replaced_atom_Å": {"O": [2.35, 2.39, 2.4]}, "by_charge": {"+2": {"is_settled": false, "nearest_atoms_Å": {"O": [1.64, 1.65, 1.65, 1.68]}, "guest_off_its_site_Å": 0.72, "largest_move_of_a_host_atom_Å": 1.38, "the_cell's_moment_μB": 0, "highest_filled_orbital": {"eV": -0.21, "percent_on_the_guest": 0}, "lowest_empty_orbital": {"eV": 4.87, "percent_on_the_guest": 1}}, "0": {"is_settled": false, "nearest_atoms_Å": {"O": [1.75, 1.75, 1.76]}, "guest_off_its_site_Å": 0.6, "largest_move_of_a_host_atom_Å": 0.46, "the_cell's_moment_μB": 0, "highest_filled_orbital": {"eV": 1.84, "percent_on_the_guest": 58}, "lowest_empty_orbital": {"eV": 4.99, "percent_on_the_guest": 0}}, "-2": {"is_settled": false, "nearest_atoms_Å": {"O": [1.74, 1.74, 1.76]}, "guest_off_its_site_Å": 0.62, "largest_move_of_a_host_atom_Å": 1.16, "the_cell's_moment_μB": 0, "highest_filled_orbital": {"eV": 2.97, "percent_on_the_guest": 6}, "lowest_empty_orbital": {"eV": 5.0, "percent_on_the_guest": 0}}}}}, "structure": {"host": {"relaxed_in": "r²SCAN", "relaxed_by": "our DFT code", "cell": {"a": 5.916, "b": 11.826, "c": 8.22}, "sites": [["Pb", "4g", 0.2027, 0.1301, 0], ["Pb", "4h", 0.1936, 0.1242, 0.5], ["Zr", "8i", 0.2397, 0.3762, 0.2504], ["O", "4e", 0, 0, 0.2963], ["O", "4f", 0, 0.5, 0.2687], ["O", "4g", 0.1987, 0.9032, 0], ["O", "4h", 0.2235, 0.8446, 0.5], ["O", "8i", 0.0328, 0.2382, 0.2205]], "starting_structure": "a measured one from the Crystallography Open Database"}, "defect_in_r²SCAN": {"supercell_vectors_Å": [[-5.916, 0.0, 8.22], [5.916, 0.0, 8.22], [0.0, 11.826, 0.0]], "the_16_nearest_atoms_from_the_guest_by_charge_Å": {"+2": [["O", 0.74, -1.48, -0.01], ["O", 0.04, 0.97, 1.36], ["O", 0.04, 0.96, -1.36], ["O", -1.66, -0.33, 0.0], ["Zr", -2.06, -0.06, 2.15], ["Zr", -2.06, -0.05, -2.15], ["O", -0.63, -1.57, 2.54], ["O", -0.64, -1.58, -2.54], ["O", 1.43, 3.29, 0.0], ["Zr", 1.0, -2.82, -2.12], ["Zr", 1.0, -2.82, 2.13], ["Zr", 1.02, 2.92, -1.99], ["Zr", 1.02, 2.93, 1.99], ["Pb", -2.2, 2.98, 0.0], ["Pb", -1.94, -3.19, 0.0], ["O", 2.53, -1.46, 2.39]], "0": [["O", -0.44, 0.97, 1.4], ["O", -0.44, 0.98, -1.4], ["O", -1.66, -0.71, 0.0], ["Zr", -2.19, -0.4, -2.09], ["Zr", -2.19, -0.4, 2.09], ["O", -0.67, -1.86, -2.44], ["O", -0.67, -1.86, 2.44], ["O", 1.23, 2.96, 0.0], ["O", 0.61, -3.31, 0.0], ["Zr", 0.79, 2.63, 2.02], ["Zr", 0.79, 2.63, -2.02], ["O", 2.58, 1.35, -1.96], ["O", 2.58, 1.35, 1.96], ["Pb", -2.44, 2.57, 0.0], ["O", 2.4, -1.9, 2.31], ["O", 2.4, -1.91, -2.31]], "-2": [["O", -0.34, 0.99, 1.4], ["O", -0.34, 0.99, -1.4], ["O", -1.7, -0.57, 0.0], ["Zr", -2.13, -0.3, -2.13], ["Zr", -2.14, -0.31, 2.13], ["O", -0.65, -1.8, -2.45], ["O", -0.68, -1.84, 2.42], ["O", 1.35, 2.98, 0.0], ["Zr", 0.89, 2.69, 2.01], ["Zr", 0.89, 2.69, -2.02], ["Pb", -2.33, 2.72, 0.02], ["O", 2.62, 1.4, -2.01], ["O", 2.62, 1.4, 2.01], ["Pb", -1.62, -3.2, 0.01], ["Zr", 0.9, -3.13, -1.89], ["Zr", 0.92, -3.13, 1.9]]}}}, "notes": {"on all the methods": ["The perfect crystal gains by a distortion that a defect or a carrier set off in another calculation, so it is probably unstable at 0 K. These numbers count from the undistorted form, and a state whose cell has taken up that distortion comes out too low.", "Charges from +2 to −2 were calculated, in a supercell of 80 atoms whose images lie 10.1 Å apart. There, at one mean-value k-point, away from Γ, VASP relaxed 109 defect structures with PBEsol, and then, with r²SCAN, the best at each charge that the defect held. A relaxation stops, often at its first step in the second functional, once it is predicted to gain under 4 meV more in the first or 8 meV in the second (16 after its first step), and that gain is counted. One that runs out of steps may have up to 50 meV left. The size correction (after Kumagai and Oba) uses a static permittivity of 46 to 157 by axis. Of the structures in PBEsol, 60 began from random distortions on the reported site, at charges of +2, +1, 0, −1 and −2, and three of these came to no usable end. Where PBEsol left other forms near the best there, the lowest few were relaxed in r²SCAN too. Last, four in PBEsol began from the best structure of a nearby charge. That stage found no clearly lower state that is counted. Since the first supercell's size can decide between close structures, one more of them, at a charge of −2, was relaxed in r²SCAN in a larger one too. No clearly lower state came of that. Each of two sites of Pb had its own search through the charges. The numbers here are for the site Pb1, on which the defect costs least in r²SCAN, to within 0.1 eV, in mid-gap.", "An electron that might trap itself beside it wasn't sought.", "An element's sites are numbered in the order in which the structure lists them.", "Every value leaves out spin–orbit coupling, which in r²SCAN narrows the host's gap by 0.29 eV (9%).", "The host was relaxed with its symmetry kept. On a coarser k-mesh that both codes took, VASP's gap with the supercell's PAW files differs from our DFT code's in HSE06 by +0.016 eV (+0.4%), and in DD-RSH-CAM by +0.048 eV (+1.1%). The conduction-band bottom is set by our DFT code's gap, so depths below it from VASP's cells would change by as much against VASP's own.", "DD-RSH-CAM's share of exact exchange comes from the electronic permittivity in r²SCAN, and wasn't made self-consistent. Fitted to the screening in the random-phase approximation on r²SCAN's bands, its inverse range is 1.36 Å⁻¹.", "The search can still miss a lower structure. In 91 settled defects of a random sample, twelve further random starting structures at each charge that they held lowered the least energy at some Fermi level by over 0.1 eV in 11, in r²SCAN's first supercell. The median of those falls was 0.4 eV (17% of the gap), and the largest 1.9 eV. Counting unstable charges too, 27 of 424 states fell by over 0.1 eV. This record's values include no such further random structures.", "To scale any error here, 0.1 eV is 2.6% of this crystal's gap in HSE06. The tests and other runs of ours that the methods' notes cite mostly used earlier builds of the programs."], "on r²SCAN": ["Aligned by the mean electrostatic potential, HSE06's valence-band top lies 0.45 eV below r²SCAN's, and its conduction-band bottom 0.14 eV above r²SCAN's, whose gap is 3.27 eV with the supercell's settings. Unless it is said below, a deep level stays put while those edges move, so its depth changes by that edge's shift.", "With r²SCAN, VASP also relaxed the states that are stable or nearly so in a larger supercell, of 160 atoms whose images lie 14.4 Å apart, and corrected them likewise. That changed their energies by +0.06 eV at +2, −0.06 eV at +1, −0.05 eV at 0, +0.01 eV at −1 and +0.01 eV at −2. The results include those changes, while the structures and the relaxation that follows a capture are the first cell's. Any other charge takes the change of the nearest one that was repeated. Counting from the valence-band top, the first cell alone gave (+2/0) at 3.03 eV; (0/−2) at 3.71 eV.", "The level (+2/0) takes more than one electron at once (negative U), and there the charge +1 lies 0.39 eV higher. The level (0/−2) takes more than one electron at once (negative U), and there the charge −1 lies 0.27 eV higher.", "At a charge of 0, it has 3 O at 1.76 to 1.80 Å, where Pb had 4 O at 2.41 to 2.68 Å (of which 1 O is now 3.36 Å away), and lies 0.6 Å off the site. At a charge of +2, it has 4 O at 1.65 to 1.69 Å, where Pb had 4 O at 2.41 to 2.68 Å, and lies 0.8 Å off the site, and one O atom has moved 1.2 Å towards the defect's site. At a charge of −2, it has 3 O at 1.75 to 1.80 Å, where Pb had 4 O at 2.41 to 2.68 Å (of which 1 O is now 3.98 Å away), and lies 0.7 Å off the site, and one O atom has moved 1.3 Å away from the defect's site.", "These energies put the crystal 34 meV per atom above its competing phases of other formulas, so it is taken as level with them, which narrows the chemical potentials' range or fixes them.", "At a charge of 0 the defect can capture a hole from the valence-band top, which frees 2.58 eV. The atoms then move, by 2.8 amu^½ Å in mass-weighted distance, and give 1.23 eV to phonons, so the emission peaks at 1.36 eV. Of that relaxation, 0.32 eV is the correction for the cell's size, mostly for the ions' polarisation beyond it. The motion and its forces are only those within the cell. By the forces that set off that motion, the phonons' mean energy is 65 meV, and so the Huang–Rhys factor is 19. That makes the band 0.66 eV wide at half its height in the cold, and 0.72 eV at 300 K. The two states' parabolas cross 0.37 eV up, which is the classical barrier to capture without light. Any error in HSE06's gap passes into these energies. This capture is at the level (+1/0), 2.58 eV above the valence-band top and 1.27 eV below the conduction-band bottom. That isn't among the levels above, since the state at a charge of +1 misses being stable by 0.39 eV where it comes nearest. In that state, with one unpaired electron and 53% of the atoms' spin on one Si, it has 3 O at 1.66 Å, where Pb had 4 O at 2.41 to 2.68 Å (of which 1 O is now 3.36 Å away), and lies 0.9 Å off the site. Stiff modes rule the phonons' mean energy, so the Huang–Rhys factor is a lower bound. The hole is taken from its band's edge, though by this method it first traps itself in this crystal, by perhaps 0.29 eV, which would lower the zero-phonon line by as much. In our tests of an earlier version of this method in GaN, emission peaks were 0.15 to 0.9 eV too low, or 4 to 26% of its gap.", "That near the conduction-band bottom, and at so high a charge, (0/−2) may not lie in the gap at all, given the error of the correction for the cell's size.", "The levels on the other site are only for information, and are from r²SCAN's energies in the first supercell, counted from HSE06's valence-band top. On Pb2 it costs 0.02 eV less in mid-gap, and has (+2/0) at 3.11 eV; (0/−2) at 3.69 eV, though that isn't settled. On Pb2 the levels aren't settled, since at a charge of −2 a rearrangement reached the far half of the cell. Started from the same rearrangement, the perfect supercell gains nothing that matters in PBEsol, so the rearrangement is the defect's own, and reaches too far for this cell. So a lower state on another site may have been missed.", "O₂ is taken as no richer than at 1000 K and 1 bar, and all else is at 0 K. With the Fermi level less than 0.81 eV above the valence-band top its energy is below zero, so it would form until it had pushed the Fermi level back.", "The level (0/−2) lies inside r²SCAN's own conduction band, and would leave the gap if it moved with that edge to HSE06's. By this method, the last two electrons at a charge of −2 leave the spin as it was, and this Si's bonds about as long. So they may be a pair that the perfect crystal would trap too, which wasn't calculated, and that charge may not be the defect's own. In such a compound of Pb, HSE06's gap may be too wide as well as too narrow, and the levels' depths err with it. The edges' error also passes into the formation energies of charged states, and of those with a shallow or localised carrier.", "The chemical potentials rest on energies at 0 K in r²SCAN, by our DFT code, of the elements, the host and any competing phases, each relaxed within its symmetry and searched for lower magnetic states in small cells. Those phases were picked from lists of known and predicted crystals by earlier calculations and learned potentials' estimates, so one may have been missed. Unmeasured cells that seem to be only the host with a little of the guest weren't counted.", "Between the charges 0 and −2 this Si's Bader charge changes by only 0.02 e, so the carriers that make that difference probably lie mostly on the host's atoms.", "Only the nearest neighbours are listed, so longer bonds may be left out."], "on HSE06": ["Our DFT code then relaxed the perfect cell and six of the defect's structures in HSE06, on the same lattice. The perfect cell's atoms moved by up to 0.05 Å, which gained 0.08 eV, and the defect's structures were given the same moves beforehand. The valence-band top and the gap of 3.92 eV are HSE06's by our DFT code for the crystal's own cell, whose atoms were relaxed likewise, but on a k-mesh and with its symmetry kept. That widened the gap by 0.07 eV.", "At each structure's end our DFT code searched for a lower electronic state, with the net spin free. The atoms were held in that search, so it can miss a state that is lower only once they have moved. For the states that count it found none more than 0.03 eV lower.", "With r²SCAN, VASP also relaxed the states that are stable or nearly so in a larger supercell, of 160 atoms whose images lie 14.4 Å apart, and corrected them likewise. That changed their energies by +0.06 eV at +2, −0.06 eV at +1, −0.05 eV at 0, +0.01 eV at −1 and +0.01 eV at −2. HSE06 wasn't run in that cell, and its energies at those charges are given the same changes. Any other charge takes the change of the nearest one that was repeated.", "As the Fermi level rises through the gap, the defect's charge goes from +2 to 0, then −2. (+2/0) lies 2.91 eV above the valence-band top and 1.01 eV below the conduction-band bottom. It takes more than one electron at once (negative U), and there the charge +1 lies 0.31 eV higher. (0/−2) lies 3.79 eV above the valence-band top and 0.13 eV below the conduction-band bottom. It takes more than one electron at once (negative U), and there the charge −1 lies 0.29 eV higher.", "Counting from the valence-band top, the study from r²SCAN's energies, in HSE06's gap of 3.85 eV on r²SCAN's structure, has (+2/0) at 2.97 eV; (0/−2) at 3.74 eV.", "At a charge of 0, it has 3 O at 1.77 to 1.80 Å, where Pb had 4 O at 2.37 to 2.74 Å (of which 1 O is now 3.43 Å away), and lies 0.6 Å off the site. At a charge of +2, it has 4 O at 1.65 to 1.69 Å, where Pb had 4 O at 2.37 to 2.74 Å, and lies 0.7 Å off the site, and one O atom has moved 1.2 Å towards the defect's site. At a charge of −2, it has 3 O at 1.76 to 1.79 Å, where Pb had 4 O at 2.37 to 2.74 Å (of which 1 O is now 3.99 Å away), and lies 0.7 Å off the site, and one O atom has moved 1.2 Å away from the defect's site.", "The defect's own relaxation in HSE06 gained 0.10 eV at +2, 0.05 eV at +1, 0.04 eV at 0, 0.06 eV at −1 and 0.13 eV at −2.", "The following capture's numbers are only for information, and aren't settled, since one of its two states isn't counted as stable. At a charge of 0 the defect can capture a hole from the valence-band top, which frees 2.61 eV. The atoms then move, by 3.1 amu^½ Å in mass-weighted distance, and give 1.35 eV to phonons, so the emission peaks at 1.25 eV. Of that relaxation, 0.33 eV is the correction for the cell's size, mostly for the ions' polarisation beyond it. The motion and its forces are only those within the cell. By the forces that set off that motion, the phonons' mean energy is 68 meV, and so the Huang–Rhys factor is 20. That makes the band 0.71 eV wide at half its height in the cold, and 0.77 eV at 300 K. The two states' parabolas cross 0.29 eV up, which is the classical barrier to capture without light. Any error in HSE06's gap passes into these energies. This capture is at the level (+1/0), 2.61 eV above the valence-band top and 1.32 eV below the conduction-band bottom. That isn't among the levels above, since the state at a charge of +1 misses being stable by 0.31 eV where it comes nearest. In that state, with one unpaired electron and 60% of the atoms' spin on one Si, it has 3 O at 1.65 to 1.68 Å, where Pb had 4 O at 2.37 to 2.74 Å (of which 1 O is now 3.44 Å away), and lies 0.9 Å off the site.", "That near the conduction-band bottom, and at so high a charge, (0/−2) may not lie in the gap at all, given the error of the correction for the cell's size.", "The levels on the other site are only for information, and are from r²SCAN's energies in the first supercell, counted from HSE06's valence-band top. On Pb2 it costs 0.02 eV less in mid-gap, and has (+2/0) at 3.11 eV; (0/−2) at 3.69 eV, though that isn't settled. On Pb2 the levels aren't settled, since at a charge of −2 a rearrangement reached the far half of the cell. Started from the same rearrangement, the perfect supercell gains nothing that matters in PBEsol, so the rearrangement is the defect's own, and reaches too far for this cell. So a lower state on another site may have been missed.", "In the study in r²SCAN, the last two electrons at a charge of −2 leave the spin as it was, and this Si's bonds about as long. So they may be a pair that the perfect crystal would trap too, which wasn't calculated, and that charge may not be the defect's own. In such a compound of Pb, HSE06's gap may be too wide as well as too narrow, and the levels' depths err with it.", "Only the nearest neighbours are listed, so longer bonds may be left out."], "on DD-RSH-CAM": ["Our DFT code then relaxed the perfect cell and six of the defect's structures in DD-RSH-CAM, on the same lattice. The perfect cell's atoms moved by up to 0.17 Å, which gained 0.35 eV, and the defect's structures were given the same moves beforehand. The valence-band top and the gap of 4.42 eV are DD-RSH-CAM's by our DFT code for the crystal's own cell, whose atoms were relaxed likewise, but on a k-mesh and with its symmetry kept. That widened the gap by 0.08 eV. DD-RSH-CAM's share of exact exchange falls from 100% at short range to 18% at long range, which is the inverse of the crystal's electronic permittivity, and is half way between at 0.4 Å. Where a band edge is made of d levels whose shell isn't full, DD-RSH-CAM's gap can be far too wide: by 1 to 3 eV in the monoxides from MnO to NiO (Liu et al., 2020, J. Phys.: Condens. Matter 32, 015502). In our tests it is 0.7 eV too wide in TiO₂, whose shell is empty, and in LiCoO₂, whose cobalt has no moment, it is 6.5 eV where HSE06 gives 4.2.", "At each structure's end our DFT code searched for a lower electronic state, with the net spin free. The atoms were held in that search, so it can miss a state that is lower only once they have moved. For the states that count it found none more than 0.03 eV lower.", "With r²SCAN, VASP also relaxed the states that are stable or nearly so in a larger supercell, of 160 atoms whose images lie 14.4 Å apart, and corrected them likewise. That changed their energies by +0.06 eV at +2, −0.06 eV at +1, −0.05 eV at 0, +0.01 eV at −1 and +0.01 eV at −2. DD-RSH-CAM wasn't run in that cell, and its energies at those charges are given the same changes. Any other charge takes the change of the nearest one that was repeated.", "Its levels in DD-RSH-CAM aren't settled, since the perfect crystal itself gains 0.35 eV in that hybrid, on r²SCAN's lattice, by the distortion that the defect sets off.", "Counting from the valence-band top, the study from r²SCAN's energies, in HSE06's gap of 3.9 eV, has (+2/0) at 2.97 eV; (0/−2) at 3.74 eV. That puts (+2/0) 0.88 eV and (0/−2) 0.11 eV below HSE06's conduction-band bottom.", "These further numbers aren't settled. By DD-RSH-CAM's own states, at +2, +1, 0, −1 and −2, the metastable (+1/0) lies 1.32 eV below the conduction-band bottom, (+2/0) lies 1.32 eV below the conduction-band bottom and (0/−2) lies 0.22 eV below the conduction-band bottom."]}, "run_times": ["HSE06 single point, with a search for lower states, in our DFT code (80 atoms): 17 s on one H100.", "HSE06 relaxation, with a search for lower states, in our DFT code (80 atoms): 17 s on one H200.", "HSE06 band edges of the host in our DFT code (40 atoms): 43 s on 16 vCPUs (AMD EPYC).", "HSE06 relaxation of the host's own cell in our DFT code (40 atoms): 519 s on 8 vCPUs (Intel Xeon).", "HSE06 band edges of the host in our DFT code (40 atoms): 272 s on 8 vCPUs (Intel Xeon).", "HSE06 relaxation, with a search for lower states, in our DFT code, 7 runs (80 atoms): 833 to 3,354 s each on 8 vCPUs (AMD EPYC, Intel Xeon).", "DD-RSH-CAM single point, with a search for lower states, in our DFT code (80 atoms): 790 s on 8 vCPUs (AMD EPYC).", "DD-RSH-CAM relaxation, with a search for lower states, in our DFT code, 8 runs (80 atoms): 965 to 7,814 s each on 8 vCPUs (AMD EPYC, Intel Xeon).", "DD-RSH-CAM band edges of the host in our DFT code (40 atoms): 105 s on 16 vCPUs (AMD EPYC).", "DD-RSH-CAM relaxation of the host's own cell in our DFT code (40 atoms): 431 s on 8 vCPUs (AMD EPYC).", "DD-RSH-CAM band edges of the host in our DFT code (40 atoms): 444 s on 8 vCPUs (Intel Xeon).", "HSE06 single point, with a search for lower states, in our DFT code (80 atoms): 1,663 s on 8 vCPUs (Intel Xeon).", "HSE06 single point of a reference in our DFT code, 2 runs (1 to 2 atoms): 11 to 18 s each on 8 vCPUs (AMD EPYC).", "r²SCAN single point, with a search for lower states, in our DFT code, 4 runs (80 atoms): 80 to 145 s each on 8 vCPUs (AMD EPYC, Intel Xeon).", "r²SCAN single point of a reference in our DFT code, 2 runs (1 to 2 atoms): 3 to 4 s each on 8 vCPUs (AMD EPYC)."]}